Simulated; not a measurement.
{"formula": "Sr2PtO4", "space_group": "Pbam", "property": "relaxed structure and formation energy", "method": {"name": "r²SCAN", "program": "our DFT code", "known_error": "On oxides and halides in our tests, it missed measured formation enthalpies by 0.07 eV per atom and volumes by 1% on average. Its competing phases and elements may have used any of our builds. Put on one zero, their energies agreed within 0.13 meV per atom in nine of ten, but about one magnetic run in fifty ended in another state."}, "notes": ["A learned potential took the relaxation's first steps, and DFT finished it. No distortion of lower symmetry was looked for, except any that an order of spins or orbitals brings, so the crystal may be unstable against one.", "The values with spin–orbit coupling rest on a further run, with no atom moved. All the others leave it out. In our tests on six compounds, our DFT code and VASP differed by 0.01 eV per atom on average in the coupling's effect on the formation energy.", "The hull is built from a list of measured and predicted phases of these elements, in the same method. Most of those were relaxed by a learned potential and then loosely by DFT, which in a few left the potential's cell as it was.", "In our tests the cohesive energies of 22 transition metals missed by 0.4 eV per atom on average, and a compound carries its elements' errors in proportion.", "A label such as O1 counts that element's sites, in the structure's order.", "The formation energy is relative to fcc Sr (ferromagnetic in r²SCAN, unlike the real metal; the moments lower that metal by about 8 meV per Sr atom), fcc Pt and O₂ molecules.", "In our tests on compounds of Rh, Ir, Pd, Pt or Au with oxygen or a halogen, the gap in r²SCAN was typically 30 to 50% narrower than HSE06's, which may itself be too wide."], "values": {"formation_energy_eV_per_atom": -2.064, "energy_above_hull_meV_per_atom": 59, "cohesive_energy_eV_per_atom": 5.01, "band_gap_eV": 1.14, "gap_is_direct": false, "least_direct_gap_eV": 1.33, "density_g_per_cm3": 7.22, "volume_Å3_per_atom": 14.27, "magnetic_order": "none", "formation_energy_with_spin_orbit_eV_per_atom": -2.08, "band_gap_with_spin_orbit_eV": 1.19, "least_direct_gap_with_spin_orbit_eV": 1.39, "dimensions_of_bonding": 3, "is_polar": false, "nearest_neighbours_Å": {"Pt–O": 2.04, "Sr–O": 2.43}, "neighbours": {"Sr": "7 O at 2.43 to 2.77 Å", "Pt": "6 O (2 at 2.04 and 4 at 2.10 Å) [PtO₆ octahedron, angles 76 to 104°]", "O1": "2 Pt at 2.10 Å (104° apart) and 3 Sr (1 at 2.65, 1 at 2.67 and 1 at 2.77 Å)", "O2": "1 Pt at 2.04 Å and 4 Sr (2 at 2.43 and 2 at 2.45 Å)"}, "shortest_distances_of_other_pairs_Å": {"Sr–Sr": 3.32, "Pt–Pt": 3.32, "Sr–Pt": 3.55}, "lowest_mixture_of_other_formulas": [{"formula": "Sr4PtO6", "space_group": "R-3c", "share_of_atoms": 0.524, "formation_energy_eV_per_atom": -2.488, "structure_is_from": "the Materials Project"}, {"formula": "SrPtO3", "space_group": "Cmcm", "share_of_atoms": 0.476, "formation_energy_eV_per_atom": -1.721, "structure_is_by_analogy": true}], "energy_above_that_mixture_meV_per_atom": 59}, "structure": {"cell": {"a": 6.072, "b": 9.904, "c": 3.323}, "sites": [["Sr", "4g", 0.0761, 0.3193, 0], ["Pt", "2b", 0, 0, 0.5], ["O", "4g", 0.1957, 0.0498, 0], ["O", "4h", 0.1312, 0.8106, 0.5]], "relaxed_in": "r²SCAN", "before_relaxation": {"source": "a calculated one from the Open Quantum Materials Database", "space_group": "Pbam", "cell": {"a": 6.046, "b": 9.896, "c": 3.347}, "sites": [["Sr", "4g", 0.076, 0.32, 0], ["Pt", "2b", 0, 0, 0.5], ["O", "4g", 0.1974, 0.0501, 0], ["O", "4h", 0.1318, 0.8088, 0.5]]}}, "notes_on_the_results": {"notes": ["Through its 7 O, Sr shares faces with 2 Sr, edges with 3 Sr and 4 Pt, and corners with 6 Sr and 2 Pt. Through its 6 O, Pt shares edges with 8 Sr and 2 Pt, and corners with 4 Sr.", "Another structure of this formula, one built by analogy with a form of Mg₂PtO₄, in space group Imma, lies 104 meV per atom above the crystal.", "No moments survive from a start with parallel spins.", "The band gap is indirect, from the zone-boundary point k = (0, 0, 0.5) to a point near k = (0.5, 0, 0.34). The least direct gap lies at the zone-boundary point k = (0, 0, 0.5). Here k is in the reciprocal axes of the conventional cell."]}, "run_times": {"relaxation_and_ground_state": ["The learned potential PET-MAD, first guess at the structure, which DFT may not use (14 atoms): 17 s on 4 vCPUs (AMD EPYC).", "Our DFT code, r²SCAN single point, 3 runs (14 atoms): from 9 s (30 k-points) to 18 s (192 k-points) on 4 vCPUs (AMD EPYC), summing to 44 s.", "Our DFT code, r²SCAN relaxation (14 atoms, 48 k-points, 5 steps): 16 s on 4 vCPUs (AMD EPYC).", "Our DFT code, r²SCAN single point with band energies (14 atoms, 48 k-points, bands at 91 k-points): 9 s on 16 vCPUs (AMD EPYC).", "Our DFT code, r²SCAN single point with band energies, 3 runs (14 atoms, 48 k-points): from 10 s (bands at 31 k-points) to 14 s (bands at 22 k-points) on 4 vCPUs (AMD EPYC), summing to 34 s.", "Our DFT code, r²SCAN+SOC single point with band energies (14 atoms, 30 k-points, bands at 14 k-points): 10 s on 16 vCPUs (AMD EPYC).", "Together these used 12 vCPU-minutes."]}}